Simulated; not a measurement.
{"material": "TaNi₂Ga on 3C-SiC(001)", "family": "contacts to silicon carbide", "design": {"semiconductor": "3C-SiC", "face": "(001)", "contact": "TaNi2Ga"}, "name": "TaNi₂Ga on 3C-SiC(001)", "semiconductor": "3C-SiC", "semiconductor_face": "(001)", "contact": "TaNi2Ga", "contact_structure": "relaxed from COD 1522471", "contact_space_group": "Fm-3m", "spin": "none, so any magnetic order is left out", "terminating_element": null, "segregated_element": null, "method": "Periodic cells of alternating semiconductor and contact, each with two interfaces and its own orientation of the contact, which takes the strain. The learned potential PET-MAD chose each cell's endings and arrangement. Our DFT code then relaxed all but the semiconductor's middle in r²SCAN (PAW, 480 eV). A barrier joins r²SCAN's Fermi level to the bulk's HSE06 band edges through the electrostatic potential in that middle, with spin–orbit coupling in the valence edge. It and the interface energy are means of the cell's two interfaces. The interface energy is against the bulk semiconductor and the strained contact, whose strain energy is the learned potential's, at the chemical potentials given, which are in the middle of any range that is left free, and against the pure element for any added atoms. That with no reservoir has each cell at the potentials that favour it least, of those that the two crystals allow. A relaxation has settled once its forces are under 0.12 eV/Å and the next step promises under 0.03 eV, or once they are under 0.35 eV/Å and two steps have gained under 0.03 eV.", "check_against_measurements": {"summary": "This method failed its comparison with measurements on such contacts. Against 8 published barriers of cleanly laid or reacted contacts on bare 6H-SiC, it was 0.39 eV off (root mean square), and 0.18 eV too high on average. Seven more, on oxygen-covered 3C-SiC, were 0.71 eV too low. Over all 15, the difference between two contacts was 0.51 eV off, which is worse than the 0.41 eV of predicting none, and had the right sign in only 12 of 23 pairs that differ by 0.2 eV or more. Most compounds, and interface energies, are unchecked. The calculated gaps are 0.11 to 0.14 eV under the measured ones in Hara's thesis (Kyoto University). So these values are this method's, and aren't known to be a real contact's.", "properties": {}}, "notes": ["with one cell, the barrier is that of the arrangement found, and another search could give a different one", "every interface is clean and at 0 K; the search lets the outer 3 to 4 Å of each crystal mix, which for a reactive metal can take up most or all of the contact, as that may be only 11 Å thick", "the search is short and can miss the lowest arrangement, and the barriers have no image lowering or band bending", "the k-mesh is shifted to leave out the zone's centre, so states at a band's very edge aren't sampled; a negative barrier means that the Fermi level lies in the band, and its size is rough", "VASP supplied the band edges' small steps from the k-mesh to the true extrema, and the spin–orbit shift"], "electron_barrier_eV": 0.77, "hole_barrier_eV": 1.45, "hse06_band_gap_eV": 2.22, "interface_energy_J_per_m2": 0.89, "interface_energy_with_no_reservoir_J_per_m2": 1.61, "values_are": "means over the cells", "cells_without_a_result": 0, "barrier_standard_error_eV": 0.27, "barrier_standard_error_is": "from the 0.27 eV by which such a contact's cells usually scatter", "chemical_potentials_against_the_elements_eV": {"Si": -0.36, "C": -0.36, "Ta": -0.49, "Ni": -0.25, "Ga": -0.49}, "cells": [{"contact_face": "(100)", "contact_strains_percent": [4.0, 4.0], "area_angstrom2": 37.9, "formula": "C36Ga8Ni20Si40Ta8", "electron_barrier_eV": 0.77, "hole_barrier_eV": 1.45, "interface_energy_J_per_m2": 0.89, "k_mesh": [4, 4, 1], "largest_force_eV_per_angstrom": 0.086, "relaxation_settled": true, "thickest_mixed_layer_angstrom": 0.0, "contact_atoms": 36, "contact_atoms_over_3.6_angstrom_from_the_semiconductors": 20, "structure_from_the_learned_potential": {"lattice_angstrom": [[6.157, 0.0, 0.0], [0.0, 6.157, 0.0], [-2.959, 2.958, 33.832]], "species": ["Ni", "Ni", "Ni", "Ni", "Ta", "Ga", "Ga", "Ta", "Ni", "Ni", "Ni", "Ni", "Si", "Si", "Si", "Si", "C", "C", "C", "C", "Si", "Si", "Si", "Si", "C", "C", "C", "C", "Si", "Si", "Si", "Si", "C", "C", "C", "C", "Si", "Si", "Si", "Si", "C", "C", "C", "C", "Si", "Si", "Si", "Si", "C", "C", "C", "C", "Si", "Si", "Si", "Si", "C", "C", "C", "C", "Si", "Si", "Si", "Si", "C", "C", "C", "C", "Si", "Si", "Si", "Si", "C", "C", "C", "C", "Si", "Si", "Si", "Si", "C", "C", "C", "C", "Si", "Si", "Si", "Si", "Ni", "Ni", "Ni", "Ni", "Ta", "Ga", "Ga", "Ta", "Ni", "Ni", "Ni", "Ni", "Ta", "Ta", "Ga", "Ga", "Ni", "Ni", "Ni", "Ni", "Ta", "Ta", "Ga", "Ga"], "cartesian_positions_angstrom": [[0.154, 1.523, -14.704], [2.962, 1.758, -14.706], [3.232, 4.601, -14.704], [6.041, 4.836, -14.706], [1.478, 3.294, -13.262], [4.685, 3.079, -13.271], [1.606, 0.0, -13.271], [4.556, 0.216, -13.262], [5.997, 4.771, -12.067], [2.918, 1.692, -12.067], [0.157, 1.547, -12.074], [3.235, 4.626, -12.074], [4.616, 1.519, -10.437], [1.537, 4.598, -10.437], [4.612, 4.637, -10.312], [1.534, 1.559, -10.312], [1.543, 6.145, -9.275], [4.622, 3.066, -9.275], [4.614, 0.022, -9.241], [1.536, 3.101, -9.241], [0.002, 6.161, -8.175], [3.075, 6.162, -8.171], [6.154, 3.083, -8.171], [3.081, 3.082, -8.175], [6.153, 4.623, -7.082], [0.003, 1.543, -7.083], [3.074, 1.544, -7.082], [3.082, 4.621, -7.083], [1.539, 4.619, -5.992], [4.618, 1.54, -5.992], [4.617, 4.621, -5.989], [1.539, 1.542, -5.989], [1.539, 0.001, -4.9], [1.539, 3.081, -4.899], [4.617, 0.003, -4.899], [4.618, 3.08, -4.9], [3.079, 3.079, -3.81], [3.079, 0.0, -3.81], [6.157, 3.079, -3.81], [6.157, 0.0, -3.81], [3.079, 4.618, -2.721], [3.079, 1.539, -2.721], [6.157, 4.618, -2.721], [6.157, 1.539, -2.721], [4.618, 1.539, -1.633], [4.618, 4.618, -1.633], [1.539, 1.539, -1.633], [1.539, 4.618, -1.633], [4.618, 3.079, -0.544], [4.618, 0.0, -0.544], [1.539, 3.079, -0.544], [1.539, 0.0, -0.544], [0.0, 0.0, 0.544], [0.0, 3.079, 0.544], [3.079, 0.0, 0.544], [3.079, 3.079, 0.544], [0.0, 1.539, 1.633], [0.0, 4.618, 1.633], [3.079, 1.539, 1.633], [3.079, 4.618, 1.633], [1.539, 4.618, 2.721], [1.539, 1.539, 2.721], [4.618, 4.618, 2.721], [4.618, 1.539, 2.721], [1.539, 0.0, 3.81], [1.539, 3.079, 3.81], [4.618, 0.0, 3.81], [4.618, 3.079, 3.81], [3.08, 3.077, 4.9], [3.078, -0.002, 4.902], [6.156, 3.077, 4.902], [6.158, -0.002, 4.9], [6.156, 4.619, 5.993], [3.078, 1.541, 5.992], [3.079, 4.613, 5.992], [0.001, 1.534, 5.992], [4.618, 1.533, 7.081], [4.618, 4.616, 7.085], [1.539, 1.538, 7.084], [1.54, 4.612, 7.081], [4.635, 3.072, 8.15], [1.556, -0.007, 8.151], [4.6, 0.001, 8.185], [1.522, 3.079, 8.185], [3.093, 3.068, 9.219], [0.014, -0.01, 9.219], [6.132, 3.072, 9.346], [3.053, -0.006, 9.346], [3.088, 1.69, 10.978], [0.01, 4.768, 10.978], [3.242, 4.45, 10.971], [0.164, 1.371, 10.971], [1.765, -0.072, 12.169], [1.548, 3.139, 12.174], [4.627, 0.06, 12.174], [4.844, 3.007, 12.168], [0.229, 1.412, 13.611], [-0.01, 4.766, 13.609], [3.308, 4.49, 13.611], [3.069, 1.688, 13.609], [4.634, 0.098, 14.993], [1.555, 3.176, 14.993], [4.806, 3.012, 14.965], [1.727, -0.066, 14.965], [-0.015, 4.748, 16.362], [3.063, 1.669, 16.362], [0.252, 1.399, 16.367], [3.331, 4.478, 16.367], [1.763, -0.109, 17.74], [4.841, 2.969, 17.74], [1.602, 3.136, 17.771], [4.68, 0.058, 17.771]]}, "structure_relaxed_in_r2scan": {"lattice_angstrom": [[6.157, 0.0, 0.0], [0.0, 6.157, 0.0], [-2.969, 2.963, 33.726]], "species": ["Ni", "Ni", "Ni", "Ni", "Ta", "Ga", "Ga", "Ta", "Ni", "Ni", "Ni", "Ni", "Si", "Si", "Si", "Si", "C", "C", "C", "C", "Si", "Si", "Si", "Si", "C", "C", "C", "C", "Si", "Si", "Si", "Si", "C", "C", "C", "C", "Si", "Si", "Si", "Si", "C", "C", "C", "C", "Si", "Si", "Si", "Si", "C", "C", "C", "C", "Si", "Si", "Si", "Si", "C", "C", "C", "C", "Si", "Si", "Si", "Si", "C", "C", "C", "C", "Si", "Si", "Si", "Si", "C", "C", "C", "C", "Si", "Si", "Si", "Si", "C", "C", "C", "C", "Si", "Si", "Si", "Si", "Ni", "Ni", "Ni", "Ni", "Ta", "Ga", "Ga", "Ta", "Ni", "Ni", "Ni", "Ni", "Ta", "Ta", "Ga", "Ga", "Ni", "Ni", "Ni", "Ni", "Ta", "Ta", "Ga", "Ga"], "cartesian_positions_angstrom": [[0.165, 1.552, -14.663], [2.948, 1.764, -14.654], [3.244, 4.631, -14.663], [6.027, 4.843, -14.654], [1.485, 3.342, -13.263], [4.681, 3.11, -13.252], [1.603, 0.032, -13.252], [4.564, 0.263, -13.262], [6.014, 4.795, -12.061], [2.936, 1.717, -12.061], [0.137, 1.582, -12.068], [3.215, 4.66, -12.068], [4.621, 1.502, -10.444], [1.543, 4.581, -10.444], [4.61, 4.629, -10.322], [1.532, 1.55, -10.322], [1.545, 6.134, -9.292], [4.623, 3.056, -9.293], [4.612, 0.01, -9.252], [1.534, 3.089, -9.253], [0.002, 6.153, -8.184], [3.076, 6.153, -8.178], [6.154, 3.074, -8.179], [3.081, 3.074, -8.184], [6.153, 4.615, -7.088], [0.003, 1.535, -7.088], [3.075, 1.538, -7.088], [3.082, 4.613, -7.088], [1.539, 4.614, -5.997], [4.618, 1.536, -5.997], [4.618, 4.618, -5.994], [1.539, 1.539, -5.994], [1.54, -0.002, -4.904], [1.539, 3.078, -4.902], [4.618, -0.0, -4.901], [4.618, 3.077, -4.904], [3.079, 3.079, -3.81], [3.079, 0.0, -3.81], [6.157, 3.079, -3.81], [6.157, 0.0, -3.81], [3.079, 4.618, -2.721], [3.079, 1.539, -2.721], [6.157, 4.618, -2.721], [6.157, 1.539, -2.721], [4.618, 1.539, -1.633], [4.618, 4.618, -1.633], [1.539, 1.539, -1.633], [1.539, 4.618, -1.633], [4.618, 3.079, -0.544], [4.618, 0.0, -0.544], [1.539, 3.079, -0.544], [1.539, 0.0, -0.544], [0.0, 0.0, 0.544], [0.0, 3.079, 0.544], [3.079, 0.0, 0.544], [3.079, 3.079, 0.544], [0.0, 1.539, 1.633], [0.0, 4.618, 1.633], [3.079, 1.539, 1.633], [3.079, 4.618, 1.633], [1.539, 4.618, 2.721], [1.539, 1.539, 2.721], [4.618, 4.618, 2.721], [4.618, 1.539, 2.721], [1.539, 0.0, 3.81], [1.539, 3.079, 3.81], [4.618, 0.0, 3.81], [4.618, 3.079, 3.81], [3.079, 3.078, 4.903], [3.076, -0.001, 4.906], [6.155, 3.078, 4.906], [6.157, -0.001, 4.903], [6.153, 4.62, 5.998], [3.074, 1.542, 5.998], [3.076, 4.613, 5.999], [-0.003, 1.535, 5.998], [4.613, 1.535, 7.089], [4.613, 4.619, 7.095], [1.534, 1.54, 7.095], [1.534, 4.614, 7.09], [4.627, 3.072, 8.164], [1.549, -0.007, 8.164], [4.594, 0.004, 8.205], [1.516, 3.082, 8.205], [3.089, 3.069, 9.236], [0.011, -0.01, 9.236], [6.119, 3.08, 9.358], [3.041, 0.001, 9.358], [3.126, 1.673, 10.982], [0.048, 4.752, 10.982], [3.257, 4.472, 10.976], [0.178, 1.393, 10.976], [1.806, -0.057, 12.182], [1.575, 3.136, 12.172], [4.654, 0.058, 12.172], [4.884, 3.022, 12.182], [0.227, 1.403, 13.573], [0.02, 4.777, 13.585], [3.305, 4.482, 13.573], [3.098, 1.699, 13.585], [4.651, 0.083, 14.958], [1.572, 3.162, 14.958], [4.809, 3.025, 14.945], [1.731, -0.053, 14.945], [0.0, 4.733, 16.321], [3.079, 1.655, 16.321], [0.237, 1.42, 16.337], [3.315, 4.499, 16.337], [1.741, -0.088, 17.694], [4.82, 2.99, 17.694], [1.603, 3.15, 17.707], [4.682, 0.072, 17.707]]}}], "notes_on_the_results": {"notes": ["the search could add or remove atoms at the chemical potentials given, as if from a reservoir, and the interface energy includes what that gained; had the two crystals been their only source, with pure elements left over, the same cells would give 1.61 J/m², or less if those elements reacted in turn"]}, "run_times": ["structure search with the learned potential PET-MAD (112 atoms): 787 s on 16 vCPUs (AMD EPYC).", "r²SCAN relaxation in our DFT code (112 atoms): 41 s on 16 vCPUs (AMD EPYC).", "r²SCAN single point in our DFT code (112 atoms): 238 s on 16 vCPUs (AMD EPYC)."]}